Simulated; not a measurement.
{"formula": "Mg2PdCu", "space_group": "P4/mmm", "property": "orbital make-up of the electronic states", "method": {"name": "r²SCAN, with Löwdin's projections of the states", "program": "our DFT code", "known_error": "In our tests on 61 crystals, our DFT code and VASP agreed within 0.05 eV on a centre and 1 point on a share nine times in ten, but another choice of orbitals often changes a share by 10 to 60% of itself, and typically moves a centre by 0.1 eV, or by 0.3 for an early metal's d and 0.7 for a metal's p."}, "notes": ["Our DFT code projects the states on free atoms' orbitals, made orthogonal by Löwdin's method, and our own script averages over energy, so counts and shares are approximate.", "A shell's centre is the mean energy of the middle 80% of its filled states, over all its element's atoms, and its marks are the means around their 10% and 90% points. Its count includes its share of the bonds, so a formally empty shell has one too.", "Energies are from the Fermi level, and states are counted down to −12 eV. A shell may have gaps between its marks, so its centre is a mean and needn't be a level. Weight in a distant band can pull a mark far out, and the centre too.", "Densities of states are of both spins, and are converged to about 5%, except beside narrow peaks and in dips. Those at the Fermi level are averaged over about 0.1 eV, so beside a steep edge they take in its tail."], "caution": "Some of these results are doubtful; see the notes after them.", "structure": {"cell": {"a": 3.148, "c": 6.254}, "sites": [["Mg", "2g", 0, 0, 0.251], ["Pd", "1c", 0.5, 0.5, 0], ["Cu", "1d", 0.5, 0.5, 0.5]], "relaxed_in": "r²SCAN", "starting_structure": "a calculated one, made by putting other elements into a structure from the Materials Project or the Crystallography Open Database and relaxing it with the learned potential PET-OMat"}, "values": {"filled_shells": {"Pd 4d": {"electrons_per_atom": 9.7, "centre_eV": -3.24, "lower_mark_eV": -4.4, "upper_mark_eV": -2.2}, "Cu 3d": {"electrons_per_atom": 9.9, "centre_eV": -3.09, "lower_mark_eV": -3.8, "upper_mark_eV": -2.5}}, "states_at_the_fermi_level_per_eV_per_atom": 0.33, "mean_states_per_eV_per_atom_in_ranges_from_the_fermi_level": {"−1.5 to 0 eV": 0.32, "−0.3 to 0 eV": 0.35, "0 to 0.3 eV": 0.31, "0 to 1.5 eV": 0.28}, "shares_at_the_fermi_level_percent": {"Pd 4d": 14, "Cu 3d": 5, "the rest": 82}, "states_at_the_fermi_level_per_eV_per_atom_of_its_element": {"Pd 4d": 0.18, "Cu 3d": 0.063}}, "ground_state": {"method": "r²SCAN", "program": "our DFT code", "energy_above_hull_meV_per_atom": 37, "magnetic_order": "none"}, "notes_on_the_results": {"notes": ["Within 1.5 eV of the Fermi level the density of states, per eV and atom and averaged over about 0.1 eV, is highest (0.36) at −0.20 eV. Within 1.5 eV of the Fermi level it is lowest (0.24) at −1.35 eV.", "The rest of the states lies in shells that aren't named, such as most elements' outer s, or in no orbital, as between the atoms. At the Fermi level it is so large that the named shells are a poor description. Most metals' empty p shells aren't projected on, so their neighbours' counts and shares take in part of that weight."]}, "run_times": {"this_property": ["Our DFT code, r²SCAN single point with density of states (4 atoms, 726 k-points, 4,851-point k-mesh for the density of states): 19 s on 4 vCPUs (AMD EPYC)."]}}